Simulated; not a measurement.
{"material": "amorphous Ge₂₈Si₂₄As₈Se₄₀", "family": "infrared chalcogenide glasses", "design": {"base": "Se", "second": "Si", "second_percent": 24, "third": "Ge", "third_percent": 28, "fourth": "As", "fourth_percent": 8}, "nominal_atomic_percent": {"As": 8.0, "Ge": 28.0, "Se": 40.0, "Si": 24.0}, "method": "One cell of this glass, which learned potentials quenched from the melt and DFT then relaxed. One cell's values scatter about the glass's. The melts were cooled under a load, which was chosen to bring six trial glasses near their measured densities. So fast a quench leaves more disorder than a real glass has, and the composition may really crystallise or unmix. VASP then calculated the cells in r²SCAN+rVV10 at one k-point, without spin. A cell counts as relaxed if no force is over 0.15 eV/Å. A learned potential proposes how the ions follow a strain or a field, and directions in which it slides are pinned. That can leave one cell's modulus a fifth too high. The moduli are Voigt's averages, an upper bound. Neighbours are counted within 0.4 Å of the sum of their covalent radii but not across four-membered rings, and their means are over the atoms. The mean bond length averages each kind of bond's median. The formation energy is from the elements' crystals and molecules, whose runs had their own cutoff and k-meshes, with no correction. The electrons' responses are plain r²SCAN's. The spectrum is of independent electrons on a finer mesh, with the empty bands raised by HSE06's shift. Tauc's line is fitted where α is 100,000 to 400,000 per cm. The index is at 1550 nm, from that spectrum alone. The index leaves out the defects' absorption, below the Tauc gap or under 0.25 eV in r²SCAN. A nearly gapless cell's index can be a fifth from the others'.", "check_against_measurements": {"summary": "Against measurements on chalcogenide films and glasses, this method's mean error, and its root-mean-square error in a change, were: density 3% low and 4% (32 cases, and 1 with no value); Young's modulus 14% low and 20% (32 cases); index 7% high and 11% (18 cases); dielectric constant κ 4% high and 24% (8 cases, and 2 with no value); Tauc gap 22% low and 29% (27 cases). Over amorphous materials of all sorts, they were 1% high and 2% for 50 bond lengths, and 1% high and 13% for 53 coordination numbers. Between like materials the Tauc gap did no better than predicting no change. There were too few cases to judge dielectric constant κ. No formation energy or thermal conductivity was compared.", "properties": {"density": {"bar": "met", "least_change_taken_as_resolved": "10%"}, "Young's modulus": {"bar": "missed, with an error in a change of 20%, against a bar of 13% and 44% for predicting no change", "least_change_taken_as_resolved": "22%"}, "refractive index": {"bar": "missed, with an error in a change of 11%, against a bar of 3.5% and 22% for predicting no change", "least_change_taken_as_resolved": "13%"}, "mean bond length": {"bar": "missed, with an error in a change of 2.7% among films, against a bar of 2% and 22% for predicting no change", "least_change_taken_as_resolved": "4%"}, "mean coordination number": {"bar": "missed, with an error in a change of 13% (15% among films), against a bar of 10% and 69% for predicting no change", "least_change_taken_as_resolved": "17%"}}, "failed": {"Tauc gap, between like materials": "an error in a change of 29%, against a bar of 9% and 24% for predicting no change"}}, "atoms_in_the_cell": {"As": 8, "Ge": 28, "Se": 40, "Si": 24}, "density_g_per_cm3": 4.272, "youngs_modulus_gpa": 44.709, "mean_coordination": 3.1, "mean_bond_length_angstrom": 2.417, "formation_energy_ev_per_atom": -0.145, "bulk_modulus_gpa": 28.982, "shear_modulus_gpa": 17.986, "failures": [], "structure_from_the_learned_potential": {"cubic_cell_side_angstrom": 13.679, "positions_angstrom": {"As": [[1.177, 1.103, 9.694], [1.97, 12.879, 12.709], [11.633, 2.076, 6.919], [0.584, 9.537, 12.618], [12.578, 11.566, 7.665], [2.001, 6.098, 2.153], [10.784, 0.921, 10.04], [4.052, 10.953, 6.512]], "Ge": [[1.902, 2.586, 6.282], [0.653, 9.316, 5.275], [11.01, 9.87, 8.884], [12.355, 2.715, 11.318], [7.628, 7.681, 1.861], [1.994, 9.78, 7.383], [4.72, 4.81, 4.732], [12.962, 11.514, 5.001], [8.235, 0.82, 1.971], [4.233, 8.522, 0.094], [3.433, 11.057, 13.564], [7.112, 4.29, 4.923], [5.238, 13.511, 9.644], [3.21, 0.451, 10.972], [11.216, 8.077, 3.406], [7.868, 2.837, 8.441], [2.947, 6.212, 5.89], [2.399, 7.831, 4.028], [8.7, 0.387, 11.332], [8.98, 5.572, 10.518], [8.477, 5.735, 6.337], [9.704, 0.862, 13.543], [4.024, 13.208, 2.652], [8.432, 4.637, 12.889], [3.921, 2.549, 5.036], [2.881, 7.517, 8.086], [10.753, 8.916, 6.522], [7.42, 2.151, 6.129]], "Se": [[12.149, 4.821, 2.434], [5.246, 7.633, 7.481], [0.758, 4.616, 5.533], [8.723, 12.0, 2.066], [13.208, 8.638, 2.073], [2.996, 7.133, 10.491], [10.462, 1.526, 3.56], [9.003, 7.985, 10.562], [2.433, 4.009, 12.398], [0.613, 4.793, 8.922], [5.971, 9.814, 3.454], [7.396, 10.7, 8.118], [10.758, 10.361, 4.569], [13.436, 5.955, 12.3], [6.05, 2.752, 11.991], [10.441, 3.133, 13.03], [0.928, 2.186, 2.614], [5.85, 13.137, 4.166], [4.817, 9.979, 10.362], [6.745, 9.329, 0.021], [12.069, 12.155, 11.36], [0.937, 0.437, 5.925], [12.86, 8.202, 9.269], [4.488, 2.997, 1.426], [5.651, 6.241, 1.074], [9.483, 12.922, 6.69], [4.161, 3.505, 9.057], [8.405, 4.537, 2.858], [10.666, 4.802, 5.838], [8.11, 11.744, 11.591], [8.56, 8.017, 5.888], [2.593, 11.181, 2.405], [12.623, 7.543, 5.59], [13.407, 1.462, 13.143], [10.967, 4.896, 9.348], [10.329, 9.952, 13.598], [12.64, 12.229, 1.427], [7.396, 5.225, 8.583], [9.756, 6.525, 0.23], [5.389, 12.691, 0.651]], "Si": [[3.915, 9.175, 2.541], [10.437, 3.93, 3.722], [0.986, 11.448, 8.808], [6.754, 11.006, 1.616], [4.185, 5.084, 2.423], [1.925, 13.429, 7.92], [9.672, 1.319, 5.771], [11.921, 13.466, 13.281], [10.479, 8.064, 12.334], [6.86, 1.53, 10.209], [1.501, 5.492, 10.91], [3.184, 1.86, 2.9], [12.74, 8.003, 11.525], [0.645, 4.392, 3.207], [12.553, 10.131, 0.512], [10.238, 2.812, 8.723], [4.22, 13.175, 7.507], [5.315, 9.81, 8.086], [1.976, 3.011, 8.612], [3.902, 2.73, 11.213], [5.346, 0.864, 5.891], [6.465, 11.542, 10.049], [11.34, 13.596, 7.91], [0.605, 11.504, 11.246]]}}, "structure_relaxed_by_dft": {"cubic_cell_side_angstrom": 13.596, "positions_angstrom": {"As": [[1.151, 1.042, 9.636], [1.974, 12.745, 12.594], [11.525, 2.211, 6.912], [0.604, 9.351, 12.446], [12.49, 11.545, 7.567], [2.002, 5.987, 2.061], [10.727, 0.95, 10.025], [4.042, 10.931, 6.36]], "Ge": [[1.946, 2.617, 6.227], [0.629, 9.242, 5.094], [10.848, 9.863, 8.743], [12.305, 2.712, 11.26], [7.538, 7.547, 1.842], [1.999, 9.682, 7.208], [4.814, 4.822, 4.722], [13.023, 11.525, 4.872], [8.031, 0.851, 1.994], [4.293, 8.374, 0.001], [3.493, 10.971, 13.466], [7.254, 4.717, 5.257], [5.221, 13.362, 9.594], [3.193, 0.417, 10.91], [11.068, 8.07, 3.315], [7.75, 2.94, 8.607], [2.958, 6.169, 5.704], [2.341, 7.738, 3.876], [8.672, 0.286, 11.296], [8.729, 5.514, 10.709], [8.703, 6.158, 6.782], [9.658, 0.77, 13.508], [4.027, 12.803, 3.243], [8.361, 4.534, 13.042], [3.973, 2.567, 4.982], [2.915, 7.422, 7.895], [10.565, 9.048, 6.288], [7.362, 2.442, 6.27]], "Se": [[12.099, 4.744, 2.313], [5.272, 7.557, 7.273], [0.795, 4.665, 5.466], [8.572, 11.947, 2.027], [13.109, 8.367, 1.925], [3.024, 7.041, 10.325], [10.251, 1.532, 3.561], [8.812, 7.943, 10.64], [2.438, 4.0, 12.355], [0.575, 4.75, 8.853], [5.718, 9.854, 3.456], [7.387, 10.621, 7.938], [10.837, 10.514, 4.355], [13.313, 5.904, 12.205], [6.037, 2.582, 12.062], [10.414, 3.06, 12.988], [1.0, 2.094, 2.638], [6.339, 13.384, 4.23], [4.819, 9.839, 10.188], [6.718, 9.293, 0.004], [12.033, 12.031, 11.212], [0.957, 0.464, 5.828], [12.656, 8.145, 9.13], [4.501, 2.939, 1.435], [5.643, 6.097, 0.87], [9.381, 12.958, 6.724], [4.126, 3.398, 9.005], [8.215, 4.515, 2.937], [10.632, 4.777, 5.714], [8.186, 11.537, 11.412], [8.561, 8.157, 5.342], [2.236, 10.723, 1.978], [12.474, 7.551, 5.491], [13.364, 1.416, 13.078], [10.78, 4.917, 9.566], [10.289, 9.919, 13.576], [12.682, 12.103, 1.38], [6.918, 5.099, 9.195], [9.697, 6.493, 0.374], [5.175, 12.666, 0.893]], "Si": [[3.787, 9.069, 2.378], [10.33, 3.956, 3.656], [0.995, 11.328, 8.683], [6.588, 10.975, 1.617], [4.232, 5.018, 2.38], [1.934, 13.344, 7.826], [9.535, 1.464, 5.813], [11.898, 13.319, 13.167], [10.345, 8.012, 12.329], [6.835, 1.433, 10.223], [1.492, 5.452, 10.833], [3.289, 1.655, 2.896], [12.572, 7.939, 11.401], [0.654, 4.289, 3.132], [12.549, 9.984, 0.477], [10.131, 2.888, 8.765], [4.249, 13.14, 7.414], [5.316, 9.722, 7.91], [1.942, 2.96, 8.566], [3.917, 2.687, 11.198], [5.46, 0.991, 5.923], [6.493, 11.392, 9.915], [11.283, 0.002, 7.892], [0.65, 11.352, 11.128]]}}, "run_times": ["melt and quench on a learned NEP in LAMMPS, and an anneal on PET-MAD-S 1.6, 6 runs (100 atoms): 855 to 1,279 s each on 4 vCPUs (AMD EPYC, Intel Xeon).", "r²SCAN+rVV10 relaxation in VASP, 6 runs (100 atoms): 438 to 776 s each on 16 vCPUs (AMD EPYC).", "r²SCAN response to a field in VASP, 4 runs (100 atoms): 1,507 to 2,586 s each on 16 vCPUs (AMD EPYC).", "r²SCAN+rVV10 force constants in VASP, with no result: 171 s on 16 vCPUs (Intel Xeon).", "r²SCAN+rVV10 elastic constants in VASP, 6 runs (100 atoms): 752 to 1,199 s each on 16 vCPUs (AMD EPYC, Intel Xeon).", "HSE06 levels in VASP, 4 runs (100 atoms): 100 to 215 s each on 16 vCPUs (AMD EPYC, Intel Xeon).", "r²SCAN optical spectrum in VASP, 4 runs (100 atoms): 425 to 539 s each on 16 vCPUs (AMD EPYC).", "r²SCAN+rVV10 force constants in VASP, 3 runs (100 atoms): 344 to 604 s each on 16 vCPUs (AMD EPYC, Intel Xeon)."]}